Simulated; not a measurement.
{"formula": "Rb2MgPa2Te6", "space_group": "C2/m", "property": "relaxed structure and formation energy", "method": {"name": "r²SCAN+rVV10", "program": "dft", "known_error": "On compounds of Pa to Cm in our tests, with or without rVV10, it missed over 50 measured formation enthalpies by 0.07 to 0.08 eV per atom and 147 volumes by 2.2% on average. Its competing phases and elements may have used any of our builds. Put on one zero, their energies agreed within 0.13 meV per atom in nine of ten, but about one magnetic run in fifty ended in another state."}, "notes": ["A learned potential took the relaxation's first steps, and DFT finished it. No distortion of lower symmetry was looked for, except any that an order of spins or orbitals brings, so the crystal may be unstable against one.", "The values with spin–orbit coupling rest on a further run, with no atom moved and the spins started along c. All the others leave it out. With Pa to Cm we haven't tested the coupling's effect on the formation energy against measurement, and it can differ much between functionals and between programs.", "The hull is built from a list of measured and predicted phases of these elements, in the same method. Most of those were relaxed by a learned potential and then loosely by DFT, which in a few left the potential's cell as it was.", "In our tests the cohesive energies of Th to Cm missed by up to 1 eV per atom.", "A label such as Te1 counts that element's sites, in the structure's order.", "The formation energy is relative to bcc Rb, hcp Mg, tetragonal Pa and trigonal Te.", "Our list of phases has no other structure of this formula, so none was compared.", "Few compounds of Pa have been made, so a missing competing phase is likelier than usual.", "A partly filled 5f shell has several states in r²SCAN, and a calculation can end in one that is up to 0.1 eV per atom above the lowest, with another gap and another ranking of the magnetic orders.", "The moments on protactinium are the spins alone, without the orbital moment, which opposes the spin and is usually as large or larger. The real moments on protactinium, and their order, may be quite different, or they may vanish.", "Protactinium has no stable isotope, so this crystal is radioactive.", "With moments on an open 5f shell, the gap in r²SCAN+rVV10 was typically one to two thirds of HSE06's in our tests, both without spin–orbit coupling, which may narrow them.", "With spin–orbit coupling a gap in r²SCAN+rVV10 is usually too narrow, so it needn't be nearer the real one than the gap without.", "r²SCAN+rVV10 can choose the wrong magnetic order, or give one to a crystal that really has none."], "structure": {"cell": {"a": 7.663, "b": 13.233, "c": 8.99, "beta": 106.71}, "sites": [["Rb", "4g", 0, 0.1681, 0], ["Mg", "2c", 0, 0, 0.5], ["Pa", "4h", 0, 0.3327, 0.5], ["Te", "4i", 0.2625, 0, 0.301], ["Te", "8j", 0.2326, 0.1627, 0.6999]], "relaxed_in": "r²SCAN+rVV10", "before_relaxation": {"source": "a calculated one from the Alexandria database", "space_group": "C2/m", "cell": {"a": 7.618, "b": 13.188, "c": 9.213, "beta": 106.1}, "sites": [["Rb", "4g", 0, 0.1672, 0], ["Mg", "2c", 0, 0, 0.5], ["Pa", "4h", 0, 0.3332, 0.5], ["Te", "4i", 0.2647, 0, 0.3045], ["Te", "8j", 0.2318, 0.1644, 0.6964]]}}, "values": {"formation_energy_eV_per_atom": -1.139, "energy_above_hull_meV_per_atom": 30, "cohesive_energy_eV_per_atom": 4.07, "band_gap_eV": 0.81, "gap_is_direct": false, "least_direct_gap_eV": 0.82, "density_g_per_cm3": 5.41, "volume_Å3_per_atom": 39.69, "magnetic_order": "antiferromagnetic", "kind_of_order_is_decided_in_this_method": true, "net_moment_μB_per_formula_unit": 0.0, "formation_energy_with_spin_orbit_eV_per_atom": -1.134, "band_gap_with_spin_orbit_eV": 0.61, "dimensions_of_bonding": 3, "is_polar": false, "nearest_neighbours_Å": {"Mg–Te": 3.03, "Pa–Te": 3.09, "Rb–Te": 3.63}, "neighbours": {"Rb": "6 Te (2 at 3.63, 2 at 3.64 and 2 at 3.65 Å)", "Mg": "6 Te (4 at 3.03 and 2 at 3.05 Å) [MgTe₆ octahedron]", "Pa": "6 Te (4 at 3.09 and 2 at 3.10 Å) [PaTe₆ octahedron]", "Te1": "1 Mg at 3.05 Å, 2 Pa at 3.09 Å and 2 Rb at 3.63 Å", "Te2": "1 Mg at 3.03 Å, 2 Pa at 3.09 and 3.10 Å and 2 Rb at 3.64 and 3.65 Å"}, "lowest_mixture_of_other_formulas": [{"formula": "Rb2Pa2Te5", "space_group": "Cmce", "share_of_atoms": 0.818, "formation_energy_eV_per_atom": -1.2, "structure_is_from": "Alexandria"}, {"formula": "MgTe", "space_group": "P6_3mc", "share_of_atoms": 0.182, "formation_energy_eV_per_atom": -1.029, "structure_is_from": "the Materials Project"}], "energy_above_that_mixture_meV_per_atom": 30}, "notes_on_the_results": {"notes": ["Through its 6 Te, Mg shares edges with 6 Pa. Through its 6 Te, Pa shares edges with 3 Mg and 3 Pa. That count leaves out Rb.", "The band gap is indirect, from Γ to a point near k = (0.33, 1, −0.37). The least direct gap lies at a point near k = (0.33, 1, −0.34). Here k is in the reciprocal axes of the conventional cell.", "Spin–orbit coupling changes the gap by at most a third, and on average narrows the direct gaps by under a third of the least one, so the bands are taken not to be inverted by it."]}, "run_times": {"relaxation_and_ground_state": ["The learned potential PET-MAD, first guess at the structure, which DFT may not use (11 atoms): 12 s on 4 vCPUs (Intel Xeon).", "r²SCAN+rVV10 single point, 2 runs (11 atoms): 21 s (48 k-points, light settings) and 39 s (3×3×3 k-mesh, spin-polarised) on 4 vCPUs (Intel Xeon).", "r²SCAN+rVV10 single point, 11 runs (spin-polarised): from 12 s (11 atoms, 4×4×4 k-mesh, light settings) to 54 s (11 atoms, 128 k-points) on 16 vCPUs, summing to 4.3 min.", "r²SCAN+rVV10 relaxation, 4 runs (11 atoms, spin-polarised): from 31 s to 70 s (both of those: 100 k-points, 2 steps) on 16 vCPUs (Intel Xeon), summing to 3.1 min.", "r²SCAN+rVV10 single point, 2 runs (22 atoms, spin-polarised, light settings): 1.7 min (32 k-points) and 1.8 min (24 k-points) on 16 vCPUs (Intel Xeon).", "r²SCAN+rVV10 single point with band energies (11 atoms, 100 k-points, bands at 98 k-points, spin-polarised): 6.9 min on 16 vCPUs (AMD EPYC).", "r²SCAN+rVV10 single point with band energies, 2 runs (11 atoms, spin-polarised): 27 s (30 k-points, bands at 13 k-points) and 88 s (100 k-points, bands at 31 k-points) on 16 vCPUs (Intel Xeon).", "r²SCAN+rVV10+SOC single point with band energies, 2 runs (11 atoms, 30 k-points): 98 s (bands at 13 k-points) and 1.9 min (with a search for the band edges over many further k-points) on 16 vCPUs (Intel Xeon).", "Together these used 6.3 vCPU-hours."]}}